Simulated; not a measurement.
{"formula": "Ni2MnSn", "space_group": "Fm-3m", "property": "Raman spectrum", "method": {"name": "harmonic modes at Γ, from force constants by displacements in r²SCAN", "program": "The DFT code, with our own scripts for the modes and their symmetries", "known_error": "In our tests on 8 metals, half of 23 measured Raman lines were met within 2.1%, but three were 13 to 15% off."}, "notes": ["The lines' areas aren't calculated.", "Scattering by magnons is left out.", "The k-points can move a metal's low modes far: in our tests a denser mesh raised one by half in one metal, and made a large imaginary one real in another.", "The values leave out spin–orbit coupling.", "The remaining notes are on the crystal's structure and ground state.", "r²SCAN can give a metal moments that are too large, or that the real one lacks, and can choose the wrong order."], "caution": "Some of these results are doubtful; see the notes after them.", "structure": {"cell": {"a": 6.019}, "sites": [["Ni", "8c", 0.25, 0.25, 0.25], ["Mn", "4a", 0, 0, 0], ["Sn", "4b", 0.5, 0.5, 0.5]], "relaxed_in": "r²SCAN", "starting_structure": "a measured one from the Crystallography Open Database"}, "values": {"lines_allowed_by_symmetry": 1, "strongest_line_cm-1": 141, "strongest_line_percent_of_area": null, "strongest_line_efficiency_1e-9_per_cm_per_sr": null, "total_efficiency_1e-9_per_cm_per_sr": null, "lines": [{"frequency_cm-1": 141, "symmetry": "T2g", "kinetic_energy_and_motion": "Ni 100%"}], "optical_modes_by_where_symmetry_allows_them": {"Raman": "T2g", "infrared": "2T1u"}}, "ground_state": {"method": "r²SCAN", "program": "dft", "energy_above_hull_meV_per_atom": 11, "magnetic_order": "ferromagnetic"}, "notes_on_the_results": {"notes": ["In r²SCAN the crystal has no gap, so any laser would be in resonance.", "A separate calculation of its harmonic spectrum, by frozen waves, found no imaginary mode at its own wavevectors."]}, "run_times": {"this_property": ["r²SCAN finite-difference Γ-point phonons with their ground state (4 atoms, 16×16×16 k-mesh, spin-polarised): 1.7 min on 16 vCPUs (AMD EPYC)."]}}